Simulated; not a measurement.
{"formula": "CdTlSb", "space_group": "Pnma", "property": "optical response and colour of a metal", "method": {"name": "r²SCAN+rVV10", "program": "dft", "known_error": "In our tests on 21 metals, its reflectance near 633 nm missed the measured one by 4 percentage points in the median, but by 19 to 28 in copper, TiN and AuAl₂, and in an earlier test by 38 in VN."}, "notes": ["The spectrum is that of independent particles, without local fields or spin–orbit coupling. The free electrons' damping isn't calculated, but taken as 0.1 eV. The transitions between bands are smeared by 0.1 eV, and their lifetimes, which would smooth peaks and dips, are left out.", "A reflectance is a flat surface's at normal incidence, and the colour is that of its mirror reflection in daylight. They and ε are means over polarisations. The film is free-standing and has that mean ε, and the sunlight is AM1.5G. The sphere is far smaller than the wavelength, and a value for a range is a mean over photon energy. The dip is the lowest clear local minimum from 390 to 750 nm, and its place is only rough."], "caution": "Some of these results are doubtful; see the notes after them.", "values": {"unscreened_plasma_energy_of_free_electrons_eV": null, "polarisation_of_plasmon_and_onset": "none, as they are those of the mean ε", "lowest_plasmon_eV": null, "interband_onset_eV": 0.52, "reflectance_percent": {"450 nm": 62, "550 nm": 61, "633 nm": 55, "650 nm": 54}, "permittivity_at_633_nm": {"ε1": 22, "ε2": 29}, "dip_in_reflectance": {"wavelength_nm": 700, "reflectance_percent": 52}, "interband_ε2": {"0.5 eV": 0.79, "0.75 eV": 7.5, "1 eV": 20, "1.25 eV": 37, "1.5 eV": 33, "2 eV": 32, "3 eV": 24, "5 eV": 4.6}, "colour_CIELAB": {"L*": 82, "a*": -1, "b*": -2, "C*": 2}, "sunlight_absorbed_by_an_opaque_piece_percent": 42, "daylight_through_a_10_nm_film_percent": 11, "width_of_hyperbolic_range_eV": 0.0, "absorption_of_a_small_sphere_in_water_um2_per_um3": {"400 to 700 nm": 7.9, "700 to 1350 nm": 2.6}, "mean_interband_ε2_from_800_to_2500_nm": 21}, "structure": {"cell": {"a": 8.481, "b": 4.897, "c": 8.288}, "sites": [["Cd", "4c", 0.157, 0.25, 0.0884], ["Tl", "4c", 0.0051, 0.25, 0.6743], ["Sb", "4c", 0.3022, 0.25, 0.4027]], "relaxed_in": "r²SCAN+rVV10", "starting_structure": "a measured one from the Crystallography Open Database"}, "ground_state": {"method": "r²SCAN+rVV10", "program": "dft", "energy_above_hull_meV_per_atom": 0, "magnetic_order": "none"}, "notes_on_the_results": {"notes": ["In this method it is a semimetal, whose few free carriers depend on how the Fermi level is smeared. Their plasma energy comes out about 0.4 eV (0.4 along a, 0.5 along b and 0.4 along c), which is too rough to count as a value, and the plasmon gets none either.", "Up to 8 eV, the mean ε₂ of the transitions between bands has local peaks of 36 at 1.3 eV and 39 at 2.2 eV. It first reaches 1 at 0.52 eV.", "The absorption of a small sphere of it in water has no strong, clear peak between 0.5 and 5 eV, but rises to 93 μm² per μm³ by 5 eV. The sphere's plasmon needs ε₁ near −3.5 and a small ε₂.", "From 2.42 eV to 2.72 eV, ε₁ is negative for one polarisation and positive for another. But to count as hyperbolic it has to be larger in size than ε₂ in both, and no such range is 0.05 eV wide. Within that stretch it comes nearest at 2.58 eV, where ε is −3.0 + 31i along a, 2.6 + 30i along b and 0.08 + 31i along c.", "The remaining notes are on the crystal's structure and ground state.", "The ground state's bands, in r²SCAN+rVV10, touch or overlap only slightly, and that functional can close a real gap."]}, "run_times": {"this_property": ["r²SCAN+rVV10 single point with independent-particle optics (12 atoms, 90 k-points, 94 empty bands): 28 min on 4 vCPUs (AMD EPYC)."]}}